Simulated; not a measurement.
{"formula": "Sn3WO6", "space_group": "C2/c", "property": "surface energy and band edges", "of": {"face": "(1 0 0)", "termination": "0.5 Sn (out of Sn2O), with half a plane of O at 0.51 Å, half a plane of O at 1.45 Å, O at 1.73 Å, Sn1.5O (out of Sn2O) at 1.97 Å and SnW at 3.03 Å beneath it as cut"}, "method": {"name": "r²SCAN+rVV10 on a slab, with HSE06 for the band edges that are marked so", "program": "dft", "known_error": "In our tests on ten faces, ionisation energies were on average 0.4 eV off in HSE06 and 0.8 in r²SCAN, and up to 1.1 and 1.7 too low (MgO), and seven faces' affinities 0.3 and 0.4 eV off on average, and up to 0.9 and 1.2; the surface energy is untested."}, "notes": ["Layers, chains or molecules can stay where the learned potential left them, with forces under the limit, so the outer atoms' moves are unsure.", "The cut isn't flat, but goes round some atoms.", "The cut breaks 5.5 Sn–O (2.11 to 2.25 Å) bonds per nm², besides 3.6 Sn–O (2.72 to 2.74 Å) contacts, for the two new faces together.", "The slab is bare and stoichiometric. A learned potential (PET-OMat) chose its cut and starting positions, from which r²SCAN+rVV10 relaxed it, with its middle held. A reconstruction may have been missed.", "The values leave out spin–orbit coupling.", "The remaining notes are on the crystal's structure and ground state.", "The gap in r²SCAN+rVV10 is typically 20 to 30% too narrow, by our tests."], "caution": "Some of these results are doubtful; see the notes after them.", "structure": {"cell": {"a": 12.684, "b": 8.04, "c": 13.693, "beta": 111.49}, "sites": [["Sn", "8f", 0.0733, 0.1262, 0.1171], ["Sn", "8f", 0.1624, 0.4364, 0.3721], ["Sn", "8f", 0.1668, 0.1494, 0.8844], ["W", "8f", 0.0792, 0.3689, 0.5913], ["O", "8f", 0.0441, 0.1453, 0.5432], ["O", "8f", 0.0455, 0.4004, 0.0796], ["O", "8f", 0.0634, 0.3568, 0.8799], ["O", "8f", 0.1707, 0.3417, 0.722], ["O", "8f", 0.1869, 0.3926, 0.5307], ["O", "8f", 0.2101, 0.1407, 0.0596]], "relaxed_in": "r²SCAN+rVV10", "starting_structure": "a calculated one from the Materials Project", "slab": {"atoms": 120, "thickness_A": 17.7, "surface_cell": {"a": 8.04, "b": 13.69, "gamma": 90.0}}}, "values": {"surface_energy_J_per_m2": 0.45, "ionisation_energy_eV": 5.51, "electron_affinity_eV": 3.42, "ionisation_energy_hse06_eV": 5.77, "electron_affinity_hse06_eV": 3.12, "gap_at_face_eV": 2.09, "tensile_surface_stress_averaged_over_directions_N_per_m": 0.3, "outer_atoms_move_out_from_slab_middle_A": {"Sn": -0.18}}, "ground_state": {"method": "r²SCAN+rVV10", "program": "dft", "energy_above_hull_meV_per_atom": 35, "magnetic_order": "none"}, "notes_on_the_results": {"notes": ["Relaxing forms new Sn–O bonds of 2.16 Å in place of severed ones.", "It moves Sn atoms by up to 1.4 Å, so the values are of a face that has rearranged, and may no longer end as it was cut."]}, "run_times": {"this_property": ["The learned potential PET-OMat, first guess at the structure, which DFT may not use (40 atoms): 11 s on 4 vCPUs (AMD EPYC).", "The learned potential PET-OMat, screening and relaxations of candidate slabs, 4 runs: from 3.5 min (at most 128 atoms, 1 face) to 26 min (at most 128 atoms, 12 faces) on 16 vCPUs, summing to 49 min.", "r²SCAN+rVV10 relaxation in a fixed cell, 5 runs (cell with vacuum): from 48 s (40 atoms, 9 k-points, 8 steps) to 2.0 min (120 atoms, 4 k-points, 6 steps) on 16 vCPUs (AMD EPYC), summing to 6.3 min.", "r²SCAN+rVV10 single point, 9 runs: from 9 s (40 atoms, 18 k-points) to 92 s (120 atoms, 6 k-points, cell with vacuum) on 16 vCPUs (AMD EPYC), summing to 4.8 min.", "r²SCAN+rVV10 single point (40 atoms, 4 k-points, cell with vacuum): 29 s on 4 vCPUs (AMD EPYC).", "r²SCAN+rVV10 single point with band energies, 4 runs: from 8 s (40 atoms, 18 k-points, bands at 1 k-point) to 3.4 min (120 atoms, 6 k-points, bands at 14 k-points, cell with vacuum) on 16 vCPUs (AMD EPYC), summing to 5.0 min.", "HSE06 single point with band energies (40 atoms, 18 k-points, bands at 3 k-points): 48 s on 32 vCPUs (AMD EPYC).", "HSE06 single point (40 atoms, 4 k-points, cell with vacuum): 8.5 min on 16 vCPUs (AMD EPYC).", "HSE06 single point (80 atoms, 2 k-points, cell with vacuum): 66 min on 32 vCPUs (Intel Xeon).", "Together these used 55 vCPU-hours.", "These runs were for 3 cuts of its faces together."]}}